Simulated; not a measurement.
{"formula": "Sc5NpN6", "space_group": "C2/m", "property": "Mössbauer parameters", "of": {"nucleus": "237Np"}, "method": {"name": "r²SCAN", "program": "dft", "known_error": "In our tests its isomer shifts missed 6 measured ones by 6 mm/s on average, of a range of 92."}, "notes": ["The parameters are for atoms at rest. They are calculated with harder PAW data than usual. Velocities are for the γ ray of 59.54 keV. The coupling is eQVzz, for the ground level's tabulated quadrupole moment Q of +3886 mb (Stone, IAEA, INDC(NDS)-0833, 2021).", "The isomer shift is against NpAl₂, from the density at the nucleus by a straight line that is fitted to the measured shifts of 6 sites. So few sites, of which only one is in a metal, make the known error itself unsure. The one of Np(VI) was missed by 16 mm/s when it was left out of the fit. We haven't compared this nucleus's calculated couplings with measured ones.", "Spin–orbit coupling is left out, which can move the gradients at and beside Np. In our tests it moved some heavy elements' by next to nothing, and Bi's in Bi₂Se₃ by over half.", "The gradients are those of the magnetic state, whose order, uneven filling of the orbitals or slight distortion can give a site a gradient or an asymmetry that the structure's symmetry forbids.", "The remaining notes are on the crystal's structure and ground state.", "A partly filled 5f shell has several states in r²SCAN, and a calculation can end in one that is up to 0.1 eV per atom above the lowest, with another gap and another ranking of the magnetic orders. In our tests, r²SCAN's volumes for metals with moments on uranium, plutonium or americium ran from 6% too small to 15% too large.", "The ground state's moments on neptunium are the spins alone, without the orbital moments that spin–orbit coupling brings. The real moments on neptunium, and their order, may be quite different, and in many such metals they vanish.", "DFT can miss strong correlation in the 5f bands of neptunium, so the real states at the Fermi level may be quite different.", "r²SCAN can give a metal moments that are too large, or that the real one lacks, and can choose the wrong order."], "values": {"sites": {"Np": {"isomer_shift_mm_per_s": -18, "quadrupole_coupling_mm_per_s": null}}}, "structure": {"cell": {"a": 5.611, "b": 9.73, "c": 5.604, "beta": 109.37}, "sites": [["Sc", "2a", 0, 0, 0], ["Sc", "4g", 0, 0.3298, 0], ["Sc", "4h", 0, 0.1661, 0.5], ["Np", "2d", 0, 0.5, 0.5], ["N", "4i", 0.2456, 0, 0.7512], ["N", "8j", 0.2538, 0.3308, 0.7537]], "relaxed_in": "r²SCAN", "starting_structure": "a calculated one from the Alexandria database"}, "ground_state": {"method": "r²SCAN", "program": "dft", "energy_above_hull_meV_per_atom": 32, "magnetic_order": "antiferromagnetic"}, "notes_on_the_results": {"notes": ["At Np the calculation gives a quadrupole coupling eQVzz of +2.72 mm/s, from Vzz = +1.39 at 70° to its shortest bond (to N) and η = 0.80 (a coarser mesh of k-points changes it by 0.15 mm/s), with Vzz in 10²¹ V/m².", "No quadrupole coupling is given as a value, since the f shell may be partly filled, and this calculation can't be relied on for which of its orbitals are filled.", "No hyperfine field is given, since at Np it usually comes mostly from the 5f electrons' orbital moment, which needs spin–orbit coupling."]}, "run_times": {"this_property": ["r²SCAN single point with electric field gradients, 2 runs (24 atoms, spin-polarised, 800 eV cutoff): 5.4 min (300 k-points) and 14 min (720 k-points) on 16 vCPUs (Intel Xeon)."]}}